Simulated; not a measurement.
{"formula": "C34H26Co2N8O10", "space_group": "P-1", "property": "orbital make-up of the electronic states", "method": {"name": "r²SCAN+rVV10, with Löwdin's projections of the states", "program": "our DFT code", "known_error": "In our tests on 61 crystals, our DFT code and VASP agreed within 0.05 eV on a centre and 1 point on a share nine times in ten, but another choice of orbitals often changes a share by 10 to 60% of itself, and typically moves a centre by 0.1 eV, or by 0.3 for an early metal's d and 0.7 for a metal's p."}, "notes": ["Our DFT code projects the states on free atoms' orbitals, made orthogonal by Löwdin's method, and our own script averages over energy, so counts and shares are approximate.", "A shell's centre is the mean energy of the middle 80% of its filled states, over all its element's atoms, and its marks are the means around their 10% and 90% points. Its count includes its share of the bonds, so a formally empty shell has one too.", "Energies are from the valence-band top, and states are counted down to −12 eV. A shell may have gaps between its marks, so its centre is a mean and needn't be a level. Weight in a distant band can pull a mark far out, and the centre too.", "The shares of the highest filled and the lowest empty state are means over any states that are degenerate with them. Those within 0.3 eV can differ, since a flatter band nearby can outweigh that state.", "The rest of the states lies in shells that aren't named, such as most elements' outer s, or in no orbital, as between the atoms. Most metals' empty p shells aren't projected on, so their neighbours' counts and shares take in part of that weight.", "The remaining notes are on the crystal's structure and ground state.", "Without a U, the gap in r²SCAN+rVV10 of a compound with moments on an open d shell can be several times too narrow.", "r²SCAN+rVV10 can choose the wrong magnetic order, or give one to a crystal that really has none."], "caution": "Some of these results are doubtful; see the notes after them.", "values": {"filled_shells": {"Co 3d": {"electrons_per_atom": 7.2, "centre_eV": -1.69, "lower_mark_eV": -4.9, "upper_mark_eV": 0.0}, "C 2p": {"electrons_per_atom": 2.6, "centre_eV": -5.69, "lower_mark_eV": -10.3, "upper_mark_eV": -1.5}, "O 2p": {"electrons_per_atom": 4.8, "centre_eV": -4.02, "lower_mark_eV": -7.8, "upper_mark_eV": -1.4}, "N 2p": {"electrons_per_atom": 3.3, "centre_eV": -5.96, "lower_mark_eV": -10.6, "upper_mark_eV": -2.3}, "H 1s": {"electrons_per_atom": 0.6, "centre_eV": -7.14, "lower_mark_eV": -10.5, "upper_mark_eV": -4.6}}, "shares_within_0.3_eV_of_the_valence_band_top_percent": {"Co 3d": 88, "C 2p": 5, "O 2p": 4, "N 2p": 2, "the rest": 1}, "shares_within_0.3_eV_of_the_conduction_band_bottom_percent": {"C 2p": 44, "Co 3d": 35, "O 2p": 12, "N 2p": 4, "the rest": 5}, "shares_of_the_highest_filled_state_percent": {"Co 3d": 86, "C 2p": 6, "O 2p": 5, "N 2p": 2, "the rest": 1}, "shares_of_the_lowest_empty_state_percent": {"C 2p": 59, "O 2p": 17, "Co 3d": 17, "N 2p": 2, "the rest": 4}}, "structure": {"cell": {"a": 9.479, "b": 10.021, "c": 10.424, "alpha": 63.4, "beta": 70.26, "gamma": 85.24}, "sites": [["Co", "2i", 0.1117, 0.4955, 0.2186], ["C", "2i", 0.0775, 0.1675, 0.3078], ["C", "2i", 0.0789, 0.7995, 0.9897], ["C", "2i", 0.1543, 0.0598, 0.2746], ["C", "2i", 0.1511, 0.9093, 0.8479], ["C", "2i", 0.1911, 0.5773, 0.5751], ["C", "2i", 0.2716, 0.2824, 0.105], ["C", "2i", 0.2899, 0.7163, 0.9018], ["C", "2i", 0.3389, 0.5062, 0.3068], ["C", "2i", 0.3496, 0.5347, 0.5326], ["C", "2i", 0.3599, 0.0564, 0.5339], ["C", "2i", 0.3893, 0.0656, 0.0718], ["C", "2i", 0.3943, 0.9288, 0.645], ["C", "2i", 0.4203, 0.507, 0.4064], ["C", "2i", 0.4302, 0.5266, 0.6247], ["C", "2i", 0.4305, 0.9262, 0.1585], ["C", "2i", 0.4574, 0.1391, 0.9144], ["C", "2i", 0.4656, 0.1271, 0.3892], ["O", "2i", 0.0519, 0.2251, 0.6514], ["O", "2i", 0.1012, 0.4758, 0.6987], ["O", "2i", 0.1592, 0.7045, 0.5003], ["O", "2i", 0.1957, 0.5055, 0.359], ["O", "2i", 0.4084, 0.5029, 0.1832], ["N", "2i", 0.152, 0.3059, 0.202], ["N", "2i", 0.1662, 0.6797, 0.0222], ["N", "2i", 0.2763, 0.1339, 0.1455], ["N", "2i", 0.2852, 0.8552, 0.7923], ["H", "2i", 0.0283, 0.2022, 0.929], ["H", "2i", 0.0258, 0.8419, 0.6025], ["H", "2i", 0.0109, 0.7332, 0.4123], ["H", "2i", 0.0865, 0.3113, 0.655], ["H", "2i", 0.1184, 1.0179, 0.7829], ["H", "2i", 0.1332, 0.9404, 0.3258], ["H", "2i", 0.2519, 0.1023, 0.5581], ["H", "2i", 0.3592, 0.3653, 0.012], ["H", "2i", 0.3824, 0.6469, 0.8917], ["H", "2i", 0.3768, 0.548, 0.7227], ["H", "2i", 0.3765, 0.8699, 0.2812], ["H", "2i", 0.4213, 0.2458, 0.8485], ["H", "2i", 0.4367, 0.2261, 0.3044]], "relaxed_in": "r²SCAN+rVV10", "starting_structure": "a measured one from the Crystallography Open Database"}, "ground_state": {"method": "r²SCAN+rVV10", "program": "our DFT code", "energy_above_hull_meV_per_atom": 210, "magnetic_order": "antiferromagnetic", "kind_of_order_is_decided_in_this_method": false}, "notes_on_the_results": {"notes": ["What a shell has below the lowest energy that is counted, as in the 2s bands of N, O and F, is left out, so its count can be short. That limit may run through a band here, so the marks and centres of C 2p, N 2p and H 1s may depend on it.", "The remaining notes are on the crystal's structure and ground state.", "The magnetic order is undecided, since the lowest states are too close to rank with confidence.", "The gap depends on the order: in r²SCAN+rVV10 and on the same k-points, another state, with a net moment of 3.0 μB per formula unit, has a gap that is 0.10 eV narrower."]}, "run_times": {"this_property": ["Our DFT code, r²SCAN+rVV10 single point with density of states (80 atoms, 3×3×3 k-mesh, 7×7×7 k-mesh for the density of states, spin-polarised): 25 min on 16 vCPUs (AMD EPYC)."]}}